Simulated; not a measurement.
{"formula": "SrHfSiO5", "space_group": "C2/c", "property": "Seebeck coefficient against doping and temperature", "of": {"carriers": "holes"}, "method": {"name": "Boltzmann equation at a constant relaxation time, on r²SCAN's bands with spin–orbit coupling", "program": "The DFT code and BoltzTraP2 26.3.1", "known_error": "In our only tests with gaps over 1 eV in r²SCAN, on three oxides and TiCoSb, whose gaps reach 2.2 eV, it fell short of all 14 measured coefficients, typically by a third."}, "notes": ["BoltzTraP2 interpolated the bands from 432 k-points that symmetry leaves distinct, and misses further points near the edges by about 1 meV.", "Each mass is that of one parabolic band with as many holes and the same conductivity or Seebeck coefficient.", "While one sign of carrier conducts, the coefficient depends on how the relaxation time changes with energy, and not on its length. The second set of values has scattering in proportion to the density of states, which in doped crystals missed measurements by more, nearly always falling short, and sometimes had the wrong sign.", "The highest power factor is sought among the dopings of 10¹⁷ to 10²¹ per cm³ that give the coefficient the carriers' own sign, and leave the Fermi level within 0.5 eV of the gap.", "Doping only moves the Fermi level in the static crystal's bands, which is crude at 10²¹ per cm³. Phonon drag and polarons are left out, and whether the crystal can be so doped or so heated isn't calculated.", "The remaining notes are on the crystal's structure and ground state.", "The gap in r²SCAN is typically 20 to 30% too narrow, by our tests."], "caution": "Some of these results are doubtful; see the notes after them.", "values": {"net_doping_per_cm3": [1e+18, 1e+19, 1e+20, 1e+21], "seebeck_coefficient_microvolt_per_K": {"300 K": [718, 520, 321, 113], "600 K": [758, 560, 361, 159], "900 K": [789, 590, 392, 192]}, "seebeck_coefficient_with_scattering_by_density_of_states_microvolt_per_K": {"300 K": [727, 529, 330, 121], "600 K": [749, 550, 351, 141], "900 K": [768, 569, 370, 166]}, "seebeck_coefficient_by_axis_microvolt_per_K": {"best conducting": {"300 K": [718, 519, 320, 111], "600 K": [751, 552, 353, 149], "900 K": [776, 578, 379, 178]}, "second": {"300 K": [746, 548, 356, 226], "600 K": [916, 717, 519, 319], "900 K": [917, 719, 520, 314]}, "third": {"300 K": [767, 569, 373, 199], "600 K": [870, 672, 474, 274], "900 K": [897, 699, 500, 299]}}, "conductivity_over_relaxation_time_1e18_per_ohm_m_s": {"300 K": [0.02, 0.2, 2.0, 18], "600 K": [0.016, 0.16, 1.5, 14], "900 K": [0.012, 0.12, 1.1, 10]}, "conductivity_over_relaxation_time_by_axis_1e18_per_ohm_m_s": {"best conducting": {"300 K": [0.058, 0.58, 5.8, 54], "600 K": [0.045, 0.45, 4.4, 39], "900 K": [0.032, 0.31, 3.1, 28]}, "second": {"300 K": [0.00084, 0.0084, 0.082, 0.79], "600 K": [0.0017, 0.017, 0.17, 2.0], "900 K": [0.0024, 0.024, 0.25, 2.7]}, "third": {"300 K": [0.00037, 0.0037, 0.037, 0.41], "600 K": [0.0006, 0.006, 0.06, 0.69], "900 K": [0.00075, 0.0075, 0.075, 0.8]}}, "fermi_level_below_the_valence_band_top_eV": {"300 K": [-0.16, -0.1, -0.04, 0.04], "600 K": [-0.37, -0.25, -0.13, 0.01], "900 K": [-0.6, -0.42, -0.24, -0.05]}, "conductivity_mass_in_electron_masses": {"300 K": [1.4, 1.4, 1.4, 1.5], "600 K": [1.8, 1.8, 1.8, 2.0], "900 K": [2.4, 2.4, 2.5, 2.7]}, "seebeck_mass_in_electron_masses": {"300 K": [5.7, 5.7, 5.6, 4.2], "600 K": [3.9, 3.9, 3.8, 3.3], "900 K": [3.3, 3.3, 3.2, 3.0]}, "highest_power_factor_over_relaxation_time_1e10_W_per_m_K2_s": {"300 K": 30, "600 K": 37, "900 K": 38}, "doping_at_that_power_factor_per_cm3": {"300 K": 4e+20, "600 K": 7e+20, "900 K": 1e+21}, "seebeck_coefficient_at_that_power_factor_microvolt_per_K": {"300 K": 188, "600 K": 193, "900 K": 196}, "gap_of_these_bands_eV": 5.31}, "structure": {"cell": {"a": 6.871, "b": 9.138, "c": 7.437, "beta": 113.7}, "sites": [["Sr", "4e", 0, 0.334, 0.25], ["Hf", "4a", 0, 0, 0], ["Si", "4e", 0, 0.6833, 0.25], ["O", "4e", 0, 0.0766, 0.25], ["O", "8f", 0.0956, 0.2129, 0.6234], ["O", "8f", 0.1809, 0.4265, 0.9016]], "relaxed_in": "r²SCAN", "starting_structure": "a calculated one from the Alexandria database"}, "ground_state": {"method": "r²SCAN", "program": "dft", "energy_above_hull_meV_per_atom": 8, "magnetic_order": "none"}, "notes_on_the_results": {"notes": ["The bands have a gap of 5.31 eV, against a gap of 5.34 eV without spin–orbit coupling.", "Within 0.3 eV of their top, the valence bands have maxima at the zone-boundary point k = (0.5, 0.5, 0) (one valley) and at a point near k = (0.39, 0, −0.13) (2 valleys, 0.13 eV lower). Here k is in the reciprocal axes of the conventional cell. Valleys with a barrier of under 15 meV between them count as one.", "The values without an axis are for grains of all orientations side by side. In so low a symmetry the axes are the conductivity's principal ones, which are found anew at each doping and temperature. It can conduct under 5% as well along the second and along the third as it does at best, so the coefficient there is of little use."]}, "run_times": {"this_property": ["r²SCAN+SOC single point with band energies, 3 runs (16 atoms, 45 k-points): from 18 s (bands at 54 k-points) to 56 s (bands at 265 k-points) on 16 vCPUs (AMD EPYC), summing to 2.0 min.", "BoltzTraP2, band interpolation and Boltzmann transport (16 atoms, 15 bands, 432 irreducible k-points): 8 s on 4 vCPUs (Intel Xeon).", "BoltzTraP2, band interpolation and search for valleys (16 atoms, 15 bands, 432 irreducible k-points): 3 s on 4 vCPUs (Intel Xeon).", "Together these used 32 vCPU-minutes."]}}